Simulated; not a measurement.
{"formula": "Rb5AuH4", "space_group": "C2/m", "property": "spin–orbit splittings at the band edges", "method": {"name": "r²SCAN with spin–orbit coupling", "program": "dft", "known_error": "In our tests on 11 semiconductors with no atom heavier than tellurium, r²SCAN's split-off energies were typically 5% under the measured ones (in Carrier and Wei, arXiv:cond-mat/0403409), while its gaps are usually too narrow, and its spin splittings have had only one test against measurement (Sakano et al., arXiv:1205.3005)."}, "notes": ["The bands, and so the gap, were made self-consistent with spin–orbit coupling, with no atom moved.", "The crystal has an inversion, which with time reversal keeps every level twofold, so no band's spins are split.", "Coordinates of k are in the reciprocal axes of the conventional cell.", "The remaining notes are on the crystal's structure and ground state.", "The gap in r²SCAN+rVV10 is typically 20 to 30% too narrow, by our tests."], "structure": {"cell": {"a": 14.436, "b": 4.307, "c": 10.807, "beta": 119.31}, "sites": [["Rb", "2a", 0, 0, 0], ["Rb", "4i", 0.2072, 0, 0.8194], ["Rb", "4i", 0.386, 0, 0.6202], ["Au", "2c", 0, 0, 0.5], ["H", "4i", 0.2007, 0, 0.2871], ["H", "4i", 0.4036, 0, 0.0961]], "relaxed_in": "r²SCAN+rVV10", "starting_structure": "a calculated one from the Alexandria database"}, "values": {"r²SCAN_gap_without_the_coupling_eV": 2.72, "r²SCAN_gap_with_the_coupling_eV": 2.63, "valence_top_at": "zone-boundary point k = (0.5, 0.5, −0.5)", "conduction_bottom_at": "zone-boundary point k = (0.5, 0.5, −0.5)", "valence_spin_splitting_meV": 0, "valence_spin_splitting_coefficient_α_eV_Å": 0, "conduction_spin_splitting_meV": 0, "conduction_spin_splitting_coefficient_α_eV_Å": 0}, "ground_state": {"method": "r²SCAN+rVV10", "program": "dft", "energy_above_hull_meV_per_atom": 43, "magnetic_order": "none"}, "notes_on_the_results": {"notes": ["Without the coupling, neither edge is a threefold level that lies clear of the other bands, so no split-off energy is given."]}, "run_times": {"this_property": ["r²SCAN single point, 2 runs (10 atoms): 12 s (36 k-points) and 21 s (144 k-points) on 4 vCPUs (Intel Xeon).", "r²SCAN single point with band energies (10 atoms, 36 k-points, bands at 86 k-points): 8 s on 16 vCPUs (Intel Xeon).", "r²SCAN single point with band energies, 2 runs (10 atoms, 36 k-points): 14 s (bands at 15 k-points) and 19 s (bands at 41 k-points) on 4 vCPUs (Intel Xeon).", "r²SCAN+SOC single point with band energies (10 atoms, 36 k-points, with a search for the band edges over many further k-points): 11 s on 16 vCPUs (Intel Xeon).", "Together these used 9.5 vCPU-minutes."]}}